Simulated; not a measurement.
{"fragment": "CH2C(O)CHC(O)O", "formula": "C4H3O3", "face": "Rh(100)", "about": "Part of a network of reactions for the thermal atomic layer deposition of Rh on itself. The slab was cut from the crystal at rev-vdW-DF2's lattice (a = 3.811 Å), and is 7.6 Å thick, with its lowest 60% of atoms held. In rev-vdW-DF2 its surface energy is 14% above that of the lowest face that was tried, (111). In rev-vdW-DF2's tests of this slab with Cl, CO and an adatom, a finer k-mesh than the energies' moved an energy of adsorption by up to 0.01 eV (0.6%), a wider cell (where the site was the same) by 0.007 eV (0.4%), and more held layers by 0.02 eV (1.1%), where the percentages are of those energies' mean size.", "method": "Plane-wave PAW DFT. rev-vdW-DF2 made the structures and vibrations, from starts that learned potentials proposed, and r²SCAN+rVV10, optB88-vdW and RPBE are single points on those structures. optB88-vdW is close kin to rev-vdW-DF2, so their agreement shows little, and RPBE has no dispersion, so it binds large fragments too weakly. A star marks what is adsorbed. Each fragment is alone in its cell on a clean face, where a film that grows is crowded and rough. Energies are electronic, with no zero-point energy unless they say so. The slab is Rh80, with its lowest 48 atoms held, in a cell of 1.16 nm² by 25 Å, with a dipole correction. Its k-mesh is 2×2 shifted for structures and 3×3 for energies, which are extrapolated from a Gaussian smearing of 0.2 eV. Each energy had a search for lower electronic states. rev-vdW-DF2's also tested for a magnet, and the other methods have spin only where it found one. Free molecules and solids were relaxed in rev-vdW-DF2 too, in cells and meshes of their own, and each method has one cutoff for them and the slab. Atoms count as bonded within 1.22 times the sum of their covalent radii plus 0.1 Å, and hollows of different stacking aren't told apart. Wavenumbers are with the slab held still, so by the reduced mass the stretch of a bond to one of its atoms is too low, by up to about half where that atom is much the lighter.", "search": "The learned potential PET-MAD relaxed 112 starts, which were made by docking it at random sites. It then tried 96 changes to the lowest. Another learned potential relaxed 144 more starts. DFT relaxed 4 of the proposed structures.", "known_errors": ["Against 9 binding energies of H, O and small molecules on Ru, Rh and Ir, derived from measurements, the mean absolute error was 0.33 eV (29% of the mean size) in rev-vdW-DF2, 0.49 (43%) in r²SCAN+rVV10, 0.33 (29%) in optB88-vdW and 0.29 (25%) in RPBE. In rev-vdW-DF2, all of them were too strong. RPBE's error is mostly that of NH₃ and two alkanes, which it binds too weakly or not at all. In rev-vdW-DF2, 7 differences between them of over 0.2 eV (0.61 on average) were 25% off, and 100% had the right sign. So rev-vdW-DF2 missed our pass mark (0.2 eV and 25%, with differences under 50% off and 85% right in sign). Trends between faces are barely tested. No measured case had a halogen, a precursor or a large ligand, or was on Mo or a compound.", "A random 75 early fragments were searched again, about three times as hard and from another seed. In rev-vdW-DF2 that found a state over 0.1 eV lower (3% of a mean formation energy) in 6 of them, by at most 0.8 eV. The larger ones among them had had about 50 to 65 starts on PET-MAD, where later ones have 112."], "first_starts_that_became_something_else_on_PET-MAD": {"cyclo[C(O)CH(C(CH2)(O))O]*": 2, "cyclo[C(O)CH(C(O)2)CH2]*": 2, "CHC(O)CHC(O)O* + H*": 2, "CH2C(O)CC(O)O* + H*": 1}, "formation_energy_eV": {"reaction": "4 CH4(g) + 3 H2O(g) → CH2C(O)CHC(O)O* + 9.5 H2(g)", "rev-vdW-DF2": 3.86, "r²SCAN+rVV10": 4.03, "optB88-vdW": 3.72, "RPBE": 6.44, "range": "2.72 eV, 60% of their mean size (0.31 eV without RPBE)", "signs": "agree"}, "in_rev-vdW-DF2": {"bonded": "C to 1 Rh (×2); O to 2 Rh (×2); O to 1 Rh", "bonds_to_the_slab_Å": {"C1–Rh(s)": [2.13], "O5–Rh(s)": [2.15, 2.17], "C6–Rh(s)": [2.13], "O9–Rh(s)": [2.15, 2.16], "O10–Rh(s)": [2.11]}, "own_bonds_Å": {"C1–C4": 1.44, "C4–O5": 1.34, "C4–C6": 1.45, "C6–C8": 1.47, "C8–O9": 1.33, "C8–O10": 1.28}, "bader_charge_e": -1.16, "bader_charges_e": {"C1": -0.1, "C4": 0.59, "O5": -1.02, "C6": -0.09, "C8": 1.36, "O9": -1.03, "O10": -1.06}, "work_function_eV": {"clean": 5.37, "with_it": 5.14}, "d_band_centre_of_the_bonded_atoms_when_clean_eV": -1.69, "largest_move_of_a_slab_atom_Å": 0.14, "wavenumbers_cm-1": "118 149 175 255 269 294 302 378 396 409 425 565 586 631 690 704 808 855 907 923 986 1161 1202 1264 1307 1381 1412 3003 3064 3087", "poses_and_their_eV_above_it_on_the_structures_mesh": [["C to 1 Rh (×2); O to 2 Rh (×2); O to 1 Rh", 0.0], ["C to 1 Rh (×4); O to 2 Rh (×2); O to 1 Rh", 0.22], ["C to 1 Rh (×3); O to 2 Rh (×2)", 0.36], ["C to 2 Rh; H to 1 Rh; C to 1 Rh (×2); O to 1 Rh (×2); O to 2 Rh", 0.42]], "structure_Å": "C1 0.00 0.00 2.18; H2 -0.97 0.11 2.68; H3 0.59 -0.86 2.51; C4 0.75 1.21 1.97; O5 2.05 1.10 1.67; C6 0.12 2.52 2.12; H7 -0.83 2.54 2.66; C8 0.76 3.82 1.96; O9 2.06 3.93 1.66; O10 0.07 4.89 2.14; Rh(s) -0.29 -0.20 0.08; Rh(s) 2.47 -0.25 0.06; Rh(s) 2.55 2.51 0.10; Rh(s) -0.32 2.51 0.04; Rh(s) 2.49 5.29 0.06; Rh(s) -0.32 5.26 0.09"}, "run_times": ["a search for a fragment's poses with the learned potential PET-MAD (90 atoms): 1,053 s on 16 vCPUs (Intel Xeon).", "relaxations with a learned potential, and not DFT (90 atoms): 26 s on one shared H100.", "rev-vdW-DF2 relaxation of a slab, 5 runs (80 to 90 atoms): 67 to 316 s each on 16 vCPUs (AMD EPYC, Intel Xeon).", "rev-vdW-DF2 single point on a slab, with a search for lower electronic states, 3 runs (80 to 90 atoms): 36 to 823 s each on 16 vCPUs (AMD EPYC, Intel Xeon).", "r²SCAN+rVV10 single point on a slab, with a search for lower electronic states, 2 runs (80 to 90 atoms): 157 to 389 s each on 16 vCPUs (AMD EPYC).", "optB88-vdW single point on a slab, with a search for lower electronic states, 2 runs (80 to 90 atoms): 78 to 129 s each on 16 vCPUs (AMD EPYC, Intel Xeon).", "RPBE single point on a slab, with a search for lower electronic states, 2 runs (80 to 90 atoms): 121 to 153 s each on 16 vCPUs (Intel Xeon).", "rev-vdW-DF2 force constants of an adsorbate by finite differences in the DFT code, 2 runs (90 atoms): 879 to 946 s each on 16 vCPUs (Intel Xeon)."]}